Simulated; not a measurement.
{"formula": "PdCrO4", "space_group": "Cmmm", "property": "relaxed structure and formation energy", "method": {"name": "r²SCAN", "program": "dft", "known_error": "On oxides and halides in our tests, it missed measured formation enthalpies by 0.07 eV per atom and volumes by 1% on average. Its competing phases and elements may have used any of our builds. Put on one zero, their energies agreed within 0.13 meV per atom in nine of ten, but about one magnetic run in fifty ended in another state."}, "notes": ["A learned potential took the relaxation's first steps, and DFT finished it. No distortion of lower symmetry was looked for, except any that an order of spins or orbitals brings, so the crystal may be unstable against one.", "The hull is built from a list of measured and predicted phases of these elements, in the same method. Most of those were relaxed by a learned potential and then loosely by DFT, which in a few left the potential's cell as it was.", "In our tests the cohesive energies of 22 transition metals missed by 0.4 eV per atom on average, and a compound carries its elements' errors in proportion.", "A label such as O1 counts that element's sites, in the structure's order.", "The formation energy is relative to fcc Pd (ferromagnetic in r²SCAN, unlike the real metal; the moments lower that metal by about 10 meV per Pd atom), antiferromagnetic bcc Cr and O₂ molecules.", "Its gap is called direct or indirect in the zone of the magnetic cell, which is twice as large as the crystal's primitive cell and folds its bands.", "r²SCAN can choose the wrong magnetic order, or give one to a crystal that really has none."], "caution": "Some of these results are doubtful; see the notes after them.", "values": {"formation_energy_eV_per_atom": -1.293, "energy_above_hull_meV_per_atom": 37, "cohesive_energy_eV_per_atom": 4.45, "band_gap_eV": 0.23, "gap_is_direct": false, "least_direct_gap_eV": 0.36, "density_g_per_cm3": 6.18, "volume_Å3_per_atom": 9.96, "magnetic_order": "antiferromagnetic", "kind_of_order_is_decided_in_this_method": true, "net_moment_μB_per_formula_unit": 0.0, "dimensions_of_bonding": 3, "is_polar": false, "nearest_neighbours_Å": {"Cr–O": 1.85, "Pd–O": 1.98}, "neighbours": {"Pd": "6 O at 1.98 Å [PdO₆ octahedron, angles 81 to 99°]", "Cr": "6 O (2 at 1.85 and 4 at 1.92 Å) [CrO₆ octahedron, angles 77 to 103°]", "O1": "2 Cr at 1.92 Å and 1 Pd at 1.98 Å", "O2": "1 Cr at 1.85 Å and 2 Pd at 1.98 Å"}, "shortest_distances_of_other_pairs_Å": {"Pd–Pd": 3.01, "Cr–Cr": 3.01, "Pd–Cr": 3.48}, "lowest_mixture_of_other_formulas": [{"formula": "Cr5O12", "space_group": "Pbcn", "share_of_atoms": 0.567, "formation_energy_eV_per_atom": -1.969, "structure_is_from": "the Materials Project"}, {"formula": "Pd2O3", "space_group": "Cmmm", "share_of_atoms": 0.333, "formation_energy_eV_per_atom": -0.51, "structure_is_from": "OQMD"}, {"formula": "PdO2", "space_group": "Pnnm", "share_of_atoms": 0.1, "formation_energy_eV_per_atom": -0.449, "structure_is_by_analogy": true}], "energy_above_that_mixture_meV_per_atom": 37}, "structure": {"cell": {"a": 6.341, "b": 6.268, "c": 3.009}, "sites": [["Pd", "2a", 0, 0, 0], ["Cr", "2c", 0.5, 0, 0.5], ["O", "4g", 0.3127, 0, 0], ["O", "4j", 0, 0.2046, 0.5]], "relaxed_in": "r²SCAN", "before_relaxation": {"source": "a calculated one, made by putting other elements into a structure from the Materials Project or the Crystallography Open Database and relaxing it with the learned potential PET-OMat", "space_group": "Cmmm", "cell": {"a": 6.387, "b": 6.409, "c": 3.056}, "sites": [["Pd", "2a", 0, 0, 0], ["Cr", "2c", 0.5, 0, 0.5], ["O", "4g", 0.311, 0, 0], ["O", "4j", 0, 0.1998, 0.5]]}}, "notes_on_the_results": {"notes": ["Through its 6 O, Pd shares edges with 2 Pd, and corners with 8 Cr. Through its 6 O, Cr shares edges with 2 Cr, and corners with 8 Pd.", "Another structure of this formula, one built by analogy with a form of NiCrO₄, in space group Cmcm, lies 15 meV per atom below the crystal. That structure has a formation energy of −1.308 eV per atom and 12.9 Å³ per atom, and is listed with 12 atoms in its primitive cell. On its own mesh of k-points, that structure's gap is 0.8 eV in r²SCAN (a full calculation may find another magnetic order, and a gap that differs by about 1 eV).", "Without a U, the gap in r²SCAN of a compound with moments on an open d shell can be several times too narrow."]}, "run_times": {"relaxation_and_ground_state": ["r²SCAN single point, 25 runs: from 4 s (6 atoms, 144 k-points, spin-polarised) to 44 s (24 atoms, 128 k-points, spin-polarised, light settings) on 4 vCPUs, summing to 4.8 min.", "r²SCAN relaxation, 4 runs: from 14 s (12 atoms, 150 k-points, spin-polarised, 6 steps) to 21 s (6 atoms, 1,440 k-points, spin-polarised, 4 steps) on 4 vCPUs, summing to 72 s.", "r²SCAN single point with band energies, 2 runs (12 atoms, 720 k-points, spin-polarised): 82 s (bands at 155 k-points) and 1.7 min (bands at 23 k-points) on 4 vCPUs (Intel Xeon Platinum 8259CL).", "Together these used 36 vCPU-minutes."]}}